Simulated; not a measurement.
{"formula": "TlP4N7", "space_group": "Pmn2_1", "property": "relaxed structure and formation energy", "method": {"name": "r²SCAN", "program": "our DFT code", "known_error": "On compounds other than oxides and halides in our tests, it missed measured formation enthalpies by 0.06 eV per atom and volumes by 1.6% on average. Its competing phases and elements may have used any of our builds. Put on one zero, their energies agreed within 0.13 meV per atom in nine of ten, but about one magnetic run in fifty ended in another state."}, "notes": ["A learned potential took the relaxation's first steps, and DFT finished it. No distortion of lower symmetry was looked for, except any that an order of spins or orbitals brings, so the crystal may be unstable against one.", "The values with spin–orbit coupling rest on a further run, with no atom moved. All the others leave it out. In our tests on six compounds, our DFT code and VASP differed by 0.01 eV per atom on average in the coupling's effect on the formation energy.", "The hull is built from a list of measured and predicted phases of these elements, in the same method. Most of those were relaxed by a learned potential and then loosely by DFT, which in a few left the potential's cell as it was.", "Without spin–orbit coupling, which lowers free atoms of Tl, Pb, Bi and Po, the cohesive energy is too high.", "A label such as P1 counts that element's sites, in the structure's order.", "The formation energy is relative to hcp Tl, black P (measured enthalpies usually start from red P or else from white P, which lies higher) and N₂ molecules.", "The gap in r²SCAN is typically 20 to 30% too narrow, by our tests.", "With spin–orbit coupling a gap in r²SCAN is usually too narrow, so it needn't be nearer the real one than the gap without."], "structure": {"cell": {"a": 12.23, "b": 4.989, "c": 4.68}, "sites": [["Tl", "2a", 0, 0.2058, 0], ["P", "4b", 0.1191, 0.6738, 0.4984], ["P", "4b", 0.2474, 0.8217, 0.0249], ["N", "2a", 0, 0.7444, 0.6096], ["N", "4b", 0.1346, 0.7526, 0.17], ["N", "4b", 0.1514, 0.3702, 0.5687], ["N", "4b", 0.2136, 0.8795, 0.6729]], "relaxed_in": "r²SCAN", "before_relaxation": {"source": "a calculated one from the Alexandria database", "space_group": "Pmn2_1", "cell": {"a": 12.332, "b": 5.027, "c": 4.717}, "sites": [["Tl", "2a", 0, 0.2064, 0], ["P", "4b", 0.1192, 0.674, 0.4988], ["P", "4b", 0.2475, 0.8223, 0.0263], ["N", "2a", 0, 0.7415, 0.609], ["N", "4b", 0.1347, 0.7558, 0.1719], ["N", "4b", 0.152, 0.3709, 0.5677], ["N", "4b", 0.2127, 0.8803, 0.6746]]}}, "values": {"formation_energy_eV_per_atom": -0.458, "energy_above_hull_meV_per_atom": 7, "cohesive_energy_eV_per_atom": 4.55, "band_gap_eV": 4.04, "gap_is_direct": false, "least_direct_gap_eV": 4.12, "density_g_per_cm3": 4.96, "volume_Å3_per_atom": 11.9, "magnetic_order": "none", "formation_energy_with_spin_orbit_eV_per_atom": -0.443, "band_gap_with_spin_orbit_eV": 3.9, "least_direct_gap_with_spin_orbit_eV": 3.98, "dimensions_of_bonding": 3, "is_polar": true, "nearest_neighbours_Å": {"P–N": 1.58, "Tl–N": 2.86}, "neighbours": {"Tl": "12 N at 2.86 to 3.44 Å [3 more N at 3.62 to 3.67 Å]", "P1 and P2": "4 N at 1.58 to 1.75 Å", "N1": "2 P at 1.59 Å (133° apart) and 2 Tl at 2.94 and 3.25 Å", "N2 and N3": "2 P at 1.58 to 1.60 Å (125 to 138° apart) and 2 Tl (1 at 2.86 to 2.91 and 1 at 3.28 to 3.34 Å)", "N4": "3 P (1 at 1.71, 1 at 1.72 and 1 at 1.75 Å)"}, "shortest_distances_of_other_pairs_Å": {"Tl–P": 3.58}, "lowest_mixture_of_other_formulas": [{"formula": "P3N5", "space_group": "C2/c", "share_of_atoms": 0.889, "formation_energy_eV_per_atom": -0.421, "structure_is_from": "the Materials Project"}, {"formula": "Tl", "share_of_atoms": 0.083}, {"formula": "N2", "space_group": "Pa-3", "share_of_atoms": 0.028, "formation_energy_eV_per_atom": -0.016, "structure_is_from": "the Materials Project"}], "energy_above_that_mixture_meV_per_atom": -83}, "notes_on_the_results": {"notes": ["Through its 12 N, Tl shares faces with 2 Tl, edges with 2 Tl and 10 P, and corners with 6 P. Through its 4 N, P1 shares edges with 3 Tl, and corners with 1 Tl and 5 P (P–N–P 120 to 138°). Through its 4 N, P2 shares edges with 2 Tl, and corners with 2 Tl and 6 P (P–N–P 118 to 138°).", "The crystal lies 7 meV per atom above another structure of this formula, one built by analogy with a form of KP₄N₇, in space group Pnma. That structure has a formation energy of −0.465 eV per atom and 11.9 Å³ per atom, and is listed with 48 atoms in its primitive cell. On its own mesh of k-points, that structure's gap is 3.8 eV in r²SCAN.", "The relaxed crystal is itself among the listed phases, one from Alexandria.", "No moments survive from a start with parallel spins.", "The band gap is indirect, from a point near k = (0, 0.29, 0.11) to the zone-boundary point k = (0, 0.5, 0). The least direct gap lies at the zone-boundary point k = (0, 0.5, 0). Here k is in the reciprocal axes of the conventional cell."]}, "run_times": {"relaxation_and_ground_state": ["The learned potential PET-MAD, first guess at the structure, which DFT may not use (24 atoms): 13 s on 4 vCPUs (AMD EPYC).", "Our DFT code, r²SCAN single point, 2 runs (24 atoms): 8 s (24 k-points) and 13 s (32 k-points, spin-polarised) on 4 vCPUs (AMD EPYC).", "Our DFT code, r²SCAN relaxation, 2 runs (24 atoms): 10 s (32 k-points, 7 steps) and 13 s (128 k-points, 2 steps) on 16 vCPUs (AMD EPYC).", "Our DFT code, r²SCAN single point with band energies, 2 runs (24 atoms, 32 k-points): 11 s (bands at 32 k-points) and 12 s (bands at 70 k-points) on 16 vCPUs.", "Our DFT code, r²SCAN+SOC single point with band energies, 2 runs (24 atoms, 24 k-points): 17 s (with a search for the band edges over many further k-points) and 25 s (bands at 14 k-points) on 16 vCPUs.", "Together these used 26 vCPU-minutes."]}}